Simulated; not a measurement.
{"formula": "Mg3MoN4", "space_group": "Pmn2_1", "property": "point defect", "of": {"defect": "Al on Mg's site", "site": ["Mg", "4b", 0.2476, 0.3309, 0.4993]}, "method": {"name": "HSE06 supercell at one k-point, with the atoms held where r²SCAN left them after a search in PBEsol, and corrected for its size", "program": "VASP 6.6.1, with our DFT code for the band gap and the permittivities, and pydefect 0.10.1 for the correction", "known_error": "Twenty donors' levels were 0.13 eV from measured ones on average, but the eight deeper than 0.1 eV were 0.3 off and the worst 1.2."}, "notes": ["Charges from +1 to −1 were calculated, in a supercell of 64 atoms whose images lie 10.3 Å apart. There, at one mean-value k-point, away from Γ, VASP relaxed twelve defect structures with PBEsol, and then, with r²SCAN, the best at each charge that the defect held. A relaxation stops, often at its first step in the second functional, once it is predicted to gain under 4 meV more in the first or 8 meV in the second, and that gain is counted. One that runs out of steps may have up to 50 meV left. The size correction (after Kumagai and Oba) uses a static permittivity of 8.6 to 10.8 by axis. Of two sites it is on the one that is lowest at a charge of +1, by 0.13 eV in PBEsol. Its other charges were started only there, and on another site its levels may differ.", "Only the nearest neighbours are listed, so longer bonds may be left out.", "The remaining notes are on the crystal's structure and ground state.", "The gap in r²SCAN is typically 20 to 30% too narrow, by our tests."], "caution": "Some of these results are doubtful; see the notes after them.", "structure": {"cell": {"a": 6.726, "b": 5.816, "c": 5.229}, "sites": [["Mg", "2a", 0, 0.1612, 0], ["Mg", "4b", 0.2476, 0.3309, 0.4993], ["Mo", "2a", 0, 0.8293, 0.4906], ["N", "2a", 0, 0.1351, 0.5969], ["N", "2a", 0, 0.8266, 0.1381], ["N", "4b", 0.2305, 0.6774, 0.5976]], "relaxed_in": "r²SCAN", "starting_structure": "a calculated one from the Materials Project"}, "values": {"host_band_gap_eV": 4.25, "stable_charges": [1, 0], "further_charges_may_be_stable": true, "transition_levels": [{"charges": "+1/0", "above_valence_band_eV": 3.62, "below_conduction_band_eV": 0.63}]}, "ground_state": {"method": "r²SCAN", "program": "our DFT code", "energy_above_hull_meV_per_atom": 0, "magnetic_order": "none"}, "notes_on_the_results": {"notes": ["VASP then ran HSE06 on two of the defect's structures and on the perfect cell, with the atoms held. Those are the states that were stable in r²SCAN or might become so, and the hybrid hasn't tested any other charge. The valence-band top is the perfect cell's highest level, moved by r²SCAN's step from its k-point to the true top, and the gap of 4.3 eV is HSE06's by our DFT code.", "As the Fermi level rises through the gap, the defect's charge goes from +1 to 0. (+1/0) lies 3.62 eV above the valence-band top and 0.63 eV below the conduction-band bottom. No negative state was found to be stable in the gap (but no starting structure put a second electron into the first one's distortion).", "Counting from the valence-band top, the study from r²SCAN's energies, in the same gap, has (+1/0) at 3.31 eV. That study's energy at a charge of 0 isn't plain r²SCAN's, whose self-interaction tends to spread a carrier. The trapped electron's energy is taken from its orbital, as calculated in the same structure without that carrier.", "At a charge of +1, it has 4 N at 1.91 Å, where Mg had 4 N at 2.06 to 2.11 Å. At a charge of 0, with one unpaired electron and 82% of the atoms' spin on one Mo, it has 4 N at 1.86 to 1.94 Å, where Mg had 4 N at 2.06 to 2.11 Å.", "With self-interaction taken out, the study in r²SCAN traps an electron 0.94 eV from the conduction-band bottom, at a charge of 0. Methods can differ by half an eV or more on such a carrier, even on one structure.", "At a charge of −1 the extra electrons spread widely from each of the search's usual starting structures that settled in PBEsol, whose conduction band lies too low. So four distorted starting structures were relaxed again at a k-point where that band lies 0.12 eV higher. None gave a settled structure with those electrons localised in the gap. A DX centre isn't ruled out.", "HSE06 often makes so wide a gap too narrow, by a few tenths of an eV or, in the widest, by over 2 eV, so levels may lie further from one edge or both than is given, and one just inside the true gap may be missed.", "The remaining notes are on the crystal's structure and ground state.", "Learned potentials relaxed some other structures of this formula and put them higher, and DFT didn't calculate them, so one may still be lower."]}, "run_times": {"this_property": ["Our DFT code, r²SCAN single point (16 atoms, 48 k-points): 7 s on 4 vCPUs (AMD EPYC 9R45).", "Our DFT code, HSE06 single point with band energies (16 atoms, 36 k-points, bands at 6 k-points): 66 s on 16 vCPUs (AMD EPYC).", "Our DFT code, r²SCAN single point with band energies (16 atoms, 108 k-points, bands at 4 k-points): 15 s on 4 vCPUs (AMD EPYC).", "Our DFT code, r²SCAN DFPT Γ-point phonons, permittivity and Born charges with their ground state (16 atoms, 48 k-points, further k-points of its own for the field's response): 91 s on 4 vCPUs (Intel Xeon 6975P-C).", "pydefect, finite-size charge corrections, 21 runs: 2 to 3 s each on 4 vCPUs (AMD EPYC), summing to 44 s.", "Its runs, timed or not, include those on the perfect crystal, and the semilocal search for the defect's structures."]}}